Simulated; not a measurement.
{"formula": "CsRb2Au3", "space_group": "P4/mmm", "property": "refractive index and optical absorption", "method": {"name": "r²SCAN by independent particles, moved to HSE06's gap, without excitons, local fields, phonons or spin–orbit coupling", "program": "dft", "known_error": "In our tests on 54 crystals with direct gaps over 1.2 eV, it missed the refractive index measured below the gap by 3% on average, while Abbe numbers were about a quarter too high, and absorption near the edge was often only half the measured."}, "notes": ["The remaining notes are on the crystal's structure and ground state.", "In an intermetallic compound, boride, carbide or silicide of a transition metal, the gap in r²SCAN can be too wide as well as too narrow."], "caution": "Some of these results are doubtful; see the notes after them.", "structure": {"cell": {"a": 4.156, "c": 12.449}, "sites": [["Cs", "1a", 0, 0, 0], ["Rb", "2g", 0, 0, 0.338], ["Au", "1d", 0.5, 0.5, 0.5], ["Au", "2h", 0.5, 0.5, 0.1791]], "relaxed_in": "r²SCAN", "starting_structure": "a calculated one from the Alexandria database"}, "values": {"refractive_index_at_long_wavelengths": 2.51, "electronic_permittivity": 6.29, "refractive_index_at_589_nm": 3.18, "refractive_index_at_589_nm_by_polarisation": {"across c": 3.14, "along c": 3.27}, "birefringence_at_long_wavelengths": 0.024, "birefringence_at_589_nm": 0.136, "abbe_number": null, "onset_of_direct_absorption_at_1_per_μm_eV": 1.78, "onset_above_band_gap_eV": 1.2, "onset_of_direct_absorption_at_10_per_μm_eV": 2.19, "direct_absorption_at_589_nm_per_μm": 5.6, "efficiency_of_an_ideal_solar_cell_0.5_μm_thick_by_direct_absorption_percent": 5.2}, "ground_state": {"method": "r²SCAN", "program": "dft", "energy_above_hull_meV_per_atom": 19, "magnetic_order": "none"}, "notes_on_the_results": {"notes": ["Every transition is moved down by 0.09 eV, which makes the least direct gap 1.74 eV, as in HSE06. The band gap in HSE06 is 0.58 eV, and without phonons nothing is absorbed between the two.", "The transition across r²SCAN's least direct gap, at A, is allowed: its Kane energy 2|p|²/m is 11.75 eV, as a mean over polarisations (11 across c and 12 along c). That is summed over the 3 transitions within about 0.03 eV of the lowest.", "The polarisations' onsets lie close together: their spread, from where one reaches 1 per μm to where all do, is 0.02 eV.", "Up to 9 eV, the mean ε₂, smoothed by 0.1 eV, has peaks of 10 at 3.5 eV and 2.3 at 8.0 eV.", "Light of 589 nm lies above the direct gap, so the index there is the real part of a complex one, which we haven't tested and which can change fast with the wavelength. The mean index rises by 0.0946 from 656 to 486 nm, for an Abbe number of 23.1, which doesn't count, since the crystal absorbs at or near those wavelengths.", "Sunlight (AM1.5G) offers 63.4 mA/cm² above the band gap of 0.58 eV, of which a film 500 nm thick on a mirror, with no reflection at its front, absorbs 20.1 by direct transitions. With only the radiative loss of a perfect absorber with that gap, a film's efficiency would be 5.2%. With so indirect a gap a real film also absorbs with a phonon's help, as silicon does, and could be far more efficient.", "Spin–orbit coupling, which is left out, narrows the least direct gap by 0.40 eV, and may move the onsets by as much. The absorption at 589 nm could then be much stronger. A solar cell's efficiency could be far from this one.", "The onsets share the error of HSE06's gap. In our tests on 27 semiconductors to which it gave under 1 eV, HSE06 missed the measured gap by 0.2 eV on average."]}, "run_times": {"this_property": ["HSE06 single point with band energies (6 atoms, 147 k-points, bands at 4 k-points): 31 s on 16 vCPUs (Intel Xeon).", "r²SCAN single point with independent-particle optics (6 atoms, 100 k-points, 50-point k-mesh for the optics, 80 bands, k·p interpolation between the k-points): 21 s on 4 vCPUs (Intel Xeon).", "r²SCAN single point with independent-particle optics (6 atoms, 100 k-points, 1 k-point for the optics, 13 empty bands): 14 s on 4 vCPUs (Intel Xeon).", "Together these used 11 vCPU-minutes."]}}